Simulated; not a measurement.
{"film": "amorphous Si₃N₄", "gas": "N₂", "method": "Plane-wave PAW DFT in VASP 6.6.1, at Γ, in fixed periodic cells with one neutral molecule or atom of the gas. The learned potential PET-MAD-S 1.6, with D3, proposed the sites and paths, and chose the optimiser's steps. Any structure here was then relaxed on r²SCAN+rVV10's own forces, with a cutoff of 400 eV and VASP's standard PAW datasets for most non-metals. Those settings also gave the vibrations, and leave multiple bonds such as N₂'s about 1% too long. Energies are single points at those structures, with more accurate datasets and a cutoff of 600 eV, in r²SCAN+rVV10, rev-vdW-DF2, PBE0-D3(BJ) and r²SCAN. The last lacks long-range dispersion, and any of them may prefer another site or path than the first's. Spin is assumed to be absent. Energies have no zero-point or thermal term, unless they say so.", "cells": "The film is modelled by 6 periodic cells, with no surface, which were chosen from 32 for a low energy, a wide gap and few dangling bonds. First learned NEP potentials quenched them from the melt at a median of about 20 K/ps and a chosen density, with springs against gas molecules, and the learned PET-MAD-S 1.6 annealed those. r²SCAN, in an earlier build of our DFT code, then aged each by keeping whichever of over 100 local disturbances lowered it, and r²SCAN+rVV10 relaxed it to zero stress. This case tried 5 of them, with their atoms relaxed again in VASP.", "check_against_measurements": "This case has no verdict of its own. r²SCAN+rVV10's medians, with zero-point energy, were compared with measurements by marks that were set beforehand. For He, Ne, H₂, O₂, Ar and N₂ in plain, melt-quenched amorphous SiO₂ they're 0.07 eV from silica glass's heats of solution on average, and five bind too strongly. That passes the mark of 0.1 eV, but is 64% of their mean size, so it shows little more than that they're small. SiO₂ of ordinary density that was built by bond switching does the same.", "known_errors": "These are in r²SCAN+rVV10, with percentages of the values' mean size. A case's cells scatter by 0.12 eV (33%) on average, as a standard deviation, so a median of five is itself rough. In cells of 22 films, nearly all of light elements, eight k-points, relaxing at the final settings, or single points in a second code (our DFT code) each moved the value by at most 0.006 eV (under 2%) on average, as did eight copies of the cell with one molecule, in the learned potential. A harder search from another seed found a site more than 0.05 eV lower in 1 of 30 cells, by 0.38 eV (57% of that one).", "film_alone": {"atoms_in_a_cell": {"N": 64, "Si": 48}, "density_g_per_cm3": 3.08, "median_gap_at_Γ_eV": {"r²SCAN+rVV10": 3.24, "rev-vdW-DF2": 2.81, "PBE0-D3(BJ)": 4.89, "r²SCAN": 3.26}}, "definitions": "A cell's energy of solution is that of moving one molecule or atom from the vacuum to the lowest site found in that cell, and is negative where it binds. The gas has to stay whole, with no new covalent bond, though it may bind to a metal's ion, and H₂O, NH₃, HF and H₂ to any cation. The potential relaxed it from dozens of starts in each cell, and r²SCAN+rVV10 from the lowest few of those. A real film also has rare sites that cells so small lack, which could hold the first of a gas more tightly. The gas's vibrations are harmonic, with the film held. One whose force constant is negative or under 0.05 eV/Å² is listed as soft, and is raised to that wherever it's used. The film's strain energy is that of its atoms as they stand, with the gas taken away, minus the relaxed film's. Two of the film's atoms count as bonded up to 0.33 Å beyond their covalent radii's sum, but not a metal to a metal, Si or Ge, nor two cations that only share an edge. A bond is listed as broken or made only if their distance also changes by more than 0.5 Å.", "cells_with_a_value": 5, "doubts": ["Some of these results are doubtful; see the notes after them."], "free_gas_in_r²SCAN+rVV10": {"bonds_Å": [1.111], "wavenumbers_per_cm": [2500]}, "median_energy_of_solution_eV": {"r²SCAN+rVV10": 1.17, "rev-vdW-DF2": 1.23, "PBE0-D3(BJ)": 1.11, "r²SCAN": 1.54}, "methods_with_dispersion_agree": {"on_the_sign": true, "spread_eV": 0.12, "as_a_percent_of_r²SCAN+rVV10's": 10}, "r²SCAN+rVV10's_median_with_the_gas's_zero-point_energy_eV": 1.24, "by_cell": {"cell 1": {"energy_above_the_free_gas_eV": {"r²SCAN+rVV10": 0.57, "rev-vdW-DF2": 0.61, "PBE0-D3(BJ)": 0.55, "r²SCAN": 0.94}, "r²SCAN+rVV10": {"zero-point_energy_above_the_free_gas's_eV": 0.08, "gas's_wavenumbers_per_cm": [160, 230, 270, 320, 340, 2400], "gas's_bonds_Å": [1.117], "nearest_contacts_Å": "N···Si 2.21, N···N 2.53, N···N 2.65, N···N 2.66, N···N 2.68, N···N 2.69", "gas's_Bader_charge": -0.17, "from_its_centre_to_the_untouched_film's_nearest_atom_Å": 2.61, "film's_largest_move_Å": "N 0.09", "film's_strain_energy_eV": 0.16, "film's_bonds_changed": "none", "gas's_atoms_from_its_centre_Å": "N -0.36 0.25 0.34; N 0.36 -0.25 -0.34", "film's_atoms_within_4_Å_of_that_centre": "Si -2.14 1.53 0.03; N -1.08 2.24 -1.05; N -1.30 -2.23 -0.91; N 1.96 1.81 -0.98; N 0.88 2.30 1.56; N 0.16 -2.41 1.68; N 2.58 -1.33 0.67; N -3.00 -0.01 -0.34; N -0.03 0.77 -2.95; N 1.19 -0.17 2.86; Si -0.13 -3.11 0.12; Si 1.64 -1.66 2.12; Si -2.68 -1.73 0.05; Si 1.56 1.33 -2.61; N -2.52 -1.55 1.76; Si 1.63 3.06 0.19; N -2.08 2.42 1.50; Si 1.91 1.38 2.66; Si -1.36 1.87 -2.73; Si -0.64 2.57 2.43; N 1.35 -3.42 -0.68; Si 2.81 -2.42 -0.66; Si -1.29 -2.41 2.66; Si -1.88 -2.43 -2.55"}}, "cell 2": {"energy_above_the_free_gas_eV": {"r²SCAN+rVV10": 2.42, "rev-vdW-DF2": 2.41, "PBE0-D3(BJ)": 2.3, "r²SCAN": 2.8}, "r²SCAN+rVV10": {"zero-point_energy_above_the_free_gas's_eV": 0.08, "gas's_wavenumbers_per_cm": [160, 250, 280, 360, 410, 2390], "gas's_bonds_Å": [1.118], "nearest_contacts_Å": "N···N 2.33, N···N 2.40, N···N 2.43, N···Si 2.54, N···N 2.61, N···N 2.61", "gas's_Bader_charge": -0.2, "from_its_centre_to_the_untouched_film's_nearest_atom_Å": 2.16, "film's_largest_move_Å": "N 0.31", "film's_strain_energy_eV": 0.5, "film's_bonds_changed": "none", "gas's_atoms_from_its_centre_Å": "N 0.44 -0.23 0.26; N -0.44 0.23 -0.26", "film's_atoms_within_4_Å_of_that_centre": "N -1.81 0.48 1.60; N -1.06 -1.53 -1.82; N 0.34 1.37 -2.23; N 1.50 2.41 0.17; Si 2.60 1.08 0.40; N 2.63 0.26 -1.05; Si -1.50 -1.12 2.16; Si 0.56 -2.08 -1.92; N 1.88 -2.13 -0.79; Si 1.71 0.43 -2.45; N -1.61 -2.38 0.94; N 0.07 -1.08 2.84; Si -3.05 0.53 0.39; N 2.48 0.16 1.94; Si 0.66 2.81 -1.31; N 0.43 1.81 2.60; Si -2.23 -2.19 -0.70; Si 1.11 0.30 3.02; Si -1.31 1.86 2.54; N -0.92 3.31 -0.85; N 1.23 -1.09 -3.18; N -3.11 1.57 -0.91; N -3.47 -1.05 -0.33; Si 3.33 -1.27 -0.93; Si 1.37 3.04 1.78"}}, "cell 3": {"energy_above_the_free_gas_eV": {"r²SCAN+rVV10": 1.17, "rev-vdW-DF2": 1.23, "PBE0-D3(BJ)": 1.11, "r²SCAN": 1.54}, "r²SCAN+rVV10": {"zero-point_energy_above_the_free_gas's_eV": 0.07, "gas's_wavenumbers_per_cm": [150, 220, 250, 310, 380, 2380], "gas's_bonds_Å": [1.119], "nearest_contacts_Å": "N···N 2.39, N···N 2.50, N···Si 2.52, N···N 2.58, N···N 2.60, N···N 2.70", "gas's_Bader_charge": -0.18, "from_its_centre_to_the_untouched_film's_nearest_atom_Å": 2.52, "film's_largest_move_Å": "N 0.13", "film's_strain_energy_eV": 0.19, "film's_bonds_changed": "none", "gas's_atoms_from_its_centre_Å": "N -0.37 0.34 0.24; N 0.37 -0.34 -0.24", "film's_atoms_within_4_Å_of_that_centre": "N -0.89 -0.90 -2.33; N 1.30 -1.94 1.27; Si 0.32 0.28 -2.69; N -1.01 -0.71 2.52; N 1.69 0.99 -2.06; N 0.64 2.84 0.13; Si 2.00 1.97 0.82; Si -0.08 0.81 2.92; Si -0.03 -2.11 2.21; N -2.49 -1.76 -0.24; N 2.99 0.74 0.10; N 1.57 1.22 2.36; Si -0.84 3.05 1.00; N -1.08 2.08 2.39; N -2.16 2.68 -0.14; N -3.28 0.44 1.07; Si 3.17 0.30 -1.54; Si -3.55 -0.55 -0.36; N -1.02 1.52 -3.13; Si -2.15 0.04 -2.95; Si -0.34 -2.52 -2.62; N 1.26 -2.68 -2.16; Si -2.76 -0.46 2.45; Si -1.93 -3.25 -0.28; Si -1.92 2.84 -1.84; N -0.85 -3.59 1.29"}}, "cell 4": {"energy_above_the_free_gas_eV": {"r²SCAN+rVV10": 1.02, "rev-vdW-DF2": 1.06, "PBE0-D3(BJ)": 0.96, "r²SCAN": 1.4}, "r²SCAN+rVV10": {"zero-point_energy_above_the_free_gas's_eV": 0.07, "gas's_wavenumbers_per_cm": [150, 180, 250, 280, 330, 2470], "gas's_bonds_Å": [1.111], "nearest_contacts_Å": "N···N 2.55, N···Si 2.59, N···N 2.62, N···N 2.62, N···Si 2.62, N···N 2.68", "gas's_Bader_charge": -0.14, "from_its_centre_to_the_untouched_film's_nearest_atom_Å": 2.63, "film's_largest_move_Å": "N 0.18", "film's_strain_energy_eV": 0.17, "film's_bonds_changed": "none", "gas's_atoms_from_its_centre_Å": "N 0.11 -0.38 0.40; N -0.11 0.38 -0.40", "film's_atoms_within_4_Å_of_that_centre": "N -2.27 1.02 1.10; N 0.16 -2.49 -1.25; N -1.78 -0.79 -2.03; N 1.68 1.97 -1.27; Si -1.29 2.44 1.18; N 2.52 -1.61 0.27; Si 1.78 -2.11 -1.22; N 1.36 -0.44 2.69; Si 0.11 2.56 -1.77; Si 1.76 -1.85 1.79; N -0.80 3.01 -0.33; N 0.07 2.24 2.21; N -2.09 -2.34 0.30; N 1.99 -0.88 -2.36; Si -0.56 -3.17 0.15; Si -0.58 -1.82 -2.69; Si 0.21 0.82 3.25; Si 2.62 0.74 -2.06; Si -2.04 0.77 -2.64; N 0.46 -3.03 1.57; Si -2.95 -1.61 -1.05; N -0.71 1.80 -3.03; Si -3.47 1.11 -0.21; Si -2.71 0.10 2.59; N 3.23 1.92 0.99; Si 2.44 3.03 -0.09; N -1.32 -0.01 3.69; N -3.10 1.79 -1.74"}}, "cell 5": {"energy_above_the_free_gas_eV": {"r²SCAN+rVV10": 1.26, "rev-vdW-DF2": 1.29, "PBE0-D3(BJ)": 1.21, "r²SCAN": 1.61}, "r²SCAN+rVV10": {"zero-point_energy_above_the_free_gas's_eV": 0.08, "gas's_wavenumbers_per_cm": [200, 240, 270, 290, 370, 2410], "gas's_bonds_Å": [1.115], "nearest_contacts_Å": "N···Si 2.16, N···N 2.42, N···N 2.43, N···N 2.59, N···N 2.61, N···N 2.64", "gas's_Bader_charge": -0.21, "from_its_centre_to_the_untouched_film's_nearest_atom_Å": 2.43, "film's_largest_move_Å": "N 0.16", "film's_strain_energy_eV": 0.3, "film's_bonds_changed": "none", "gas's_atoms_from_its_centre_Å": "N 0.51 0.15 0.16; N -0.51 -0.15 -0.16", "film's_atoms_within_4_Å_of_that_centre": "N 1.68 -0.14 -1.95; Si -2.67 -0.07 -0.33; N -2.15 1.62 -0.09; N -0.27 -0.58 2.64; N -0.83 -2.56 0.74; N 1.56 -1.88 1.44; Si -1.55 -1.61 1.93; Si -1.16 2.60 1.02; N -2.34 -1.66 -1.32; N -2.80 -0.58 1.36; N 0.45 2.54 1.85; N 2.48 2.05 -0.30; Si 2.10 2.02 1.44; Si 3.03 0.54 -1.13; Si 1.65 -0.83 2.76; Si 1.60 -1.82 -2.49; Si 1.10 0.88 -3.19; Si 2.69 -2.25 0.23; Si -1.47 -3.13 -0.78; N -0.53 0.36 -3.50; N 2.59 0.59 2.38; Si 0.49 -3.24 1.56; N 3.63 -0.84 -0.22; N 2.00 -2.96 -1.22; N 0.10 -2.22 -3.27"}}}, "notes_on_the_results": {"doubts": ["The gas broke up or bonded to the film in 216 of the learned potential's 728 relaxations to a site. Those runs are left out. Many starts force it into tight places, so that share isn't a likelihood. Such a reaction could hold it more tightly, or carry it through in another form."]}, "run_times": ["r²SCAN+rVV10 relaxation and vibrations of the free gas, in VASP (2 atoms): 443 s on 16 vCPUs (Intel Xeon).", "single points in r²SCAN+rVV10, then rev-vdW-DF2, then r²SCAN, then PBE0-D3(BJ), in VASP, 11 runs (2 to 114 atoms): 156 to 1,426 s each on 16 vCPUs (AMD EPYC, Intel Xeon).", "r²SCAN+rVV10 relaxation of the film alone, in VASP, 6 runs (112 atoms): 123 to 242 s each on 16 vCPUs (AMD EPYC, Intel Xeon).", "the search for sites and paths with the learned potential PET-MAD-S 1.6, 5 runs (114 atoms): 1,309 to 1,655 s each on 16 vCPUs (AMD EPYC).", "r²SCAN+rVV10 relaxation of the gas at a site, in VASP, 10 runs (114 atoms): 156 to 297 s each on 16 vCPUs (AMD EPYC, Intel Xeon).", "single points in r²SCAN+rVV10, in VASP, 5 runs (112 atoms): 142 to 249 s each on 16 vCPUs (AMD EPYC).", "r²SCAN+rVV10 vibrations of the gas in the held film, in VASP, 5 runs (114 atoms): 500 to 834 s each on 16 vCPUs (AMD EPYC)."]}